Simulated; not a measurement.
{"reaction": "TeH(iBu) → Te + isobutane", "what": "Reductive elimination of H–iBu from hydrido(isobutyl)tellurium, in the gas", "ligands": {"iBu": "isobutyl"}, "about": "Each species is calculated as one uncharged molecule in vacuum, in its lowest form found, whatever its form in a real solid, liquid or vapour. Molecules are chosen to fill series, and some have never been made.", "series": ["Reductive elimination of H–iBu from MH(iBu), in the gas", "Reductive elimination of H–X from TeHX, in the gas"], "method": {"program": "The DFT code, in Gaussian basis sets, with all electrons and scalar relativity (X2C).", "structures": "Shapes, conformers and spins were searched with the learned potential OrbMol-v2. The lowest few of each spin were then relaxed in PBE0-D3(BJ), which also gave the harmonic vibrations. That used x2c-TZVPPall on C and H, and the energies' basis on other atoms.", "energies": "Single points on those structures, each with a search for lower electronic states, in x2c-TZVPPall (quadruple zeta from K on) with added diffuse functions, and with no counterpoise correction. Open shells are unrestricted, and so is a singlet where that lowers it. Each species has the spin that is lowest in ωB97M-V, which is the main method. ωB97M(2) is a double hybrid.", "CCSD(T)": "On restricted Hartree–Fock orbitals, in x2c-TZVPPall, plus MP2's change on going to x2c-QZVPPall with added diffuse functions. Hf to Hg instead have cc-pwCVTZ-PP and cc-pwCVQZ-PP, with core potentials. The valence is correlated, with any shells just under it, and the rest is frozen. It isn't extrapolated to a complete basis.", "thermal_terms": "An ideal gas at 1 bar, of rigid rotors with PBE0-D3(BJ)'s unscaled harmonic vibrations. The entropy of modes under about 100 cm⁻¹ is damped by Grimme's formula. Only one conformer counts, so entropies and free energies of floppy molecules are rough. All the methods share these terms, and the spin–orbit shift.", "charges_and_bond_orders": "Intrinsic charges and spin populations come from the DFT code's own form of intrinsic atomic orbitals, and bond orders are Wiberg–Mayer indices in similar orbitals.", "spin_orbit_coupling": "Only degenerate radicals' first-order lowering is counted, from their PBE0 orbitals, or for a free atom from the DFT code's built-in PBE atom."}, "check_against_measurements": "This reaction counts as unchecked, as the check had too few cases like it. On 16 measured enthalpies of reductive elimination (of H2, CH4, SiH4 or a halogen, mostly from groups 13 and 14), ωB97M-V is off by a mean of 11 kJ/mol (3.7%), and passes the marks that were set beforehand.", "check_of_the_search": "Of 139 random reactions that were searched again, with 2.5 times the effort and other random starts, 0 of 263 species and 2 of 32 saddles came out over 4 kJ/mol lower. The largest fall in a barrier was 41 kJ/mol (13%). The reaction enthalpies moved by a mean of 0.1 kJ/mol (0.04%). That leaves out 1 whose repeat hadn't ended.", "doubts": ["Te has a degenerate ground state, whose spin–orbit lowering (about 27 kJ/mol to first order) is treated only roughly, and may be missed in part or wholly. Every method shares that error."], "products_less_reactants": {"enthalpy_at_298_K_kJ_per_mol": {"ωB97M-V": 62.8, "PBE0-D3(BJ)": 77.1, "r²SCAN-D4": 69.8, "ωB97M(2)": 72.3, "CCSD(T)": 70.4}, "agreement": "The 5 values agree on its sign. They span 14 kJ/mol, or 23% of ωB97M-V's.", "its_parts_kJ_per_mol": {"ωB97M-V electronic energy": 80.2, "spin–orbit shift": -26.6, "PBE0-D3(BJ) zero-point energy": 7.9, "heating to 298 K": 1.4}, "PBE0-D3(BJ)_entropy_at_298_K_J_per_mol_K": 108, "ωB97M-V_Gibbs_energy_at_1_bar_kJ_per_mol": {"298 K": 31, "500 K": 9, "700 K": -13}, "D3(BJ)_dispersion's_part_of_PBE0's_value_kJ_per_mol": 12.2}, "barrier": {"path": "One step, in the reactant's spin, in which a hydrogen moves from the centre to the ligand, which leaves. No other mechanism was searched, and one may be faster. No saddle in the product's spin was searched, nor the crossing to it, so the real rate may be higher or lower by powers of ten.", "search": "It's the lowest found in 24 tries with the learned potential OrbMol-v2, refined in PBE0-D3(BJ). Only the potential's own saddle, which lies close by, was followed downhill to both sides.", "check_against_measurements": "This reaction counts as unchecked, as the check had too few cases like it. A check on 9 measured activation energies (of β-hydride elimination from alkyls of B, Al and Ga, and of the decay of SiH4, Si2H6 and GeH4) missed its marks, as only 5 gave a saddle in PBE0. With ωB97M-V added for such saddles, 9 of the same cases give one, and ωB97M-V is off by a mean of 10 kJ/mol (6.3%), and most on Si2H6, whose saddle lies under its products. Its changes between like molecules are 83% off, and too few are clear for a verdict.", "notes": ["The saddle is a singlet, and leads to products of that spin or to their complex. Reaching the triplet product needs a change of spin, and a saddle in that spin may lie lower."], "from_the_separate_reactants_to_the_saddle_without_tunnelling": {"enthalpy_at_298_K_kJ_per_mol": {"ωB97M-V": 160.0, "PBE0-D3(BJ)": 155.7, "r²SCAN-D4": 152.9, "ωB97M(2)": 160.3, "CCSD(T)": 160.2}, "agreement": "The 5 values agree on its sign. They span 7 kJ/mol, or 5% of ωB97M-V's.", "its_parts_kJ_per_mol": {"ωB97M-V electronic energy": 168.5, "spin–orbit shift": -2.9, "PBE0-D3(BJ) zero-point energy": -5.3, "heating to 298 K": -0.3}, "PBE0-D3(BJ)_entropy_at_298_K_J_per_mol_K": -1, "ωB97M-V_Gibbs_energy_at_1_bar_kJ_per_mol": {"298 K": 160, "500 K": 161, "700 K": 163}, "D3(BJ)_dispersion's_part_of_PBE0's_value_kJ_per_mol": -0.1}, "saddle_in_PBE0-D3(BJ)": {"imaginary_wavenumber_cm⁻¹": 1015, "breaking": [{"bond": "Te–H", "length_Å": 1.721, "order": 0.62}, {"bond": "Te–C", "length_Å": 2.443, "order": 0.66}], "forming": [{"bond": "C–H", "length_Å": 1.443, "order": 0.35}], "moving_hydrogen's_intrinsic_charge_e": 0.13, "centre's_intrinsic_charge_e": -0.21, "atoms_Å": "Te 0.000 0.000 0.000; H -1.695 0.291 0.047; C -3.134 -1.090 -1.766; C -2.414 0.140 -2.298; C -1.362 -0.223 -3.329; C -1.878 1.014 -1.188; H -2.426 -1.755 -1.266; H -3.602 -1.642 -2.581; H -3.914 -0.822 -1.049; H -3.161 0.780 -2.792; H -1.817 -0.754 -4.167; H -0.863 0.666 -3.721; H -0.600 -0.867 -2.885; H -2.681 1.431 -0.569; H -1.257 1.842 -1.512"}}, "rates": {"method": "Transition-state theory for this one path, with no tunnelling or recrossing. It's capped where the step or its reverse would outrun the collisions of hard spheres 5 Å across. No saddle in the product's spin was searched, nor the crossing to it, so the real rate may be higher or lower by powers of ten. It's the forward rate alone, in the high-pressure limit, so a small molecule at a reactor's pressure can be far slower, and a surface far faster. The rates aren't checked against measurements, and an error of 10 kJ/mol changes one 8-fold at 300 °C. The methods share their entropies, whose error can be tenfold too, and isn't in the spread.", "200 °C": {"log10_of_the_rate_per_s": {"ωB97M-V": -4.8, "PBE0-D3(BJ)": -4.3, "r²SCAN-D4": -4.0, "ωB97M(2)": -4.8, "CCSD(T)": -4.8}, "spread_across_methods_in_powers_of_ten": 0.8, "in_ωB97M-V": {"set_by": "the saddle", "ΔH_kJ_per_mol": 159, "log10_of_the_prefactor_of_exp(−ΔH/RT)_per_s": 12.8}}, "300 °C": {"log10_of_the_rate_per_s": {"ωB97M-V": -1.7, "PBE0-D3(BJ)": -1.3, "r²SCAN-D4": -1.0, "ωB97M(2)": -1.7, "CCSD(T)": -1.7}, "spread_across_methods_in_powers_of_ten": 0.7, "in_ωB97M-V": {"set_by": "the saddle", "ΔH_kJ_per_mol": 159, "log10_of_the_prefactor_of_exp(−ΔH/RT)_per_s": 12.8}}, "400 °C": {"log10_of_the_rate_per_s": {"ωB97M-V": 0.6, "PBE0-D3(BJ)": 0.9, "r²SCAN-D4": 1.1, "ωB97M(2)": 0.5, "CCSD(T)": 0.5}, "spread_across_methods_in_powers_of_ten": 0.6, "in_ωB97M-V": {"set_by": "the saddle", "ΔH_kJ_per_mol": 158, "log10_of_the_prefactor_of_exp(−ΔH/RT)_per_s": 12.8}}}, "species": [{"species": "TeH(iBu)", "name": "hydrido(isobutyl)tellurium", "formula": "C4H10Te", "spin": "singlet", "starts_relaxed": {"by the learned potential": 32, "by DFT, until clearly higher": 3}, "in_PBE0-D3(BJ)": {"bonds_to_the_centre": [{"ligand": "H", "count": 1, "distances_Å": {"Te–H": 1.658}, "bond_order": 0.99, "relaxed_force_constant_N_per_m": 272, "ligand's_intrinsic_charge_e": -0.03}, {"ligand": "iBu", "count": 1, "distances_Å": {"Te–C": 2.161}, "bond_order": 0.98, "relaxed_force_constant_N_per_m": 195, "ligand's_intrinsic_charge_e": -0.09}], "angles_degrees": {"C–Te–H": [94]}, "centre's_charge_e": {"intrinsic": 0.12, "Bader": 0.39}, "dipole_moment_D": 1.53, "highest_filled_level_eV": -6.05, "orbital_gap_eV": 5.43, "zero_point_energy_kJ_per_mol": 337.5, "entropy_at_298_K_J_per_mol_K": 368, "strongest_harmonic_infrared_bands_[cm⁻¹,km/mol]": [[1340, 31], [2149, 44], [3039, 39], [3114, 45], [3122, 50]], "atoms_Å": "Te 0.000 0.000 0.000; H -1.095 -0.739 1.002; C -2.832 -1.221 -1.784; C -2.099 -0.020 -2.356; C -1.059 -0.443 -3.381; C -1.512 0.874 -1.272; H -2.131 -1.897 -1.286; H -3.333 -1.784 -2.574; H -3.586 -0.920 -1.053; H -2.839 0.609 -2.870; H -1.520 -1.012 -4.190; H -0.557 0.422 -3.820; H -0.298 -1.075 -2.917; H -2.281 1.243 -0.595; H -1.011 1.740 -1.707"}}, {"species": "Te", "name": "tellurium atom", "formula": "Te", "spin": "triplet", "⟨S²⟩_in_ωB97M-V": 2.003, "spins_tried": ["singlet", "triplet"], "electronic_energies_of_other_low_spins_over_this_one_kJ_per_mol": {"broken-symmetry singlet (a mixture of spins, with ⟨S²⟩ = 1.01 in ωB97M-V)": {"ωB97M-V": 29.7, "PBE0-D3(BJ)": 32.4, "r²SCAN-D4": 31.2, "ωB97M(2)": 35.5}}, "in_PBE0-D3(BJ)": {"centre's_intrinsic_spin_population": 2.0, "dipole_moment_D": 0.0, "highest_filled_level_eV": -6.29, "orbital_gap_eV": 2.26, "zero_point_energy_kJ_per_mol": 0.0, "entropy_at_298_K_J_per_mol_K": 183, "atoms_Å": "Te 0.000 0.000 0.000"}}, {"species": "isobutane", "name": "isobutane", "formula": "C4H10", "smiles": "CC(C)C", "spin": "singlet"}], "run_times": ["search over shapes, conformers and spins, with the learned potential OrbMol-v2, 2 runs (14 to 15 atoms): 19 to 59 s each on 4 vCPUs (AMD EPYC).", "PBE0-D3(BJ) relaxations and vibrations, in the DFT code (15 atoms): 167 s on 8 vCPUs (AMD EPYC).", "single points in four functionals, with PBE0's charges and bond orders, in the DFT code, 2 runs (15 atoms): 93 to 171 s each on 8 vCPUs (AMD EPYC).", "PBE0-D3(BJ) relaxations and vibrations, in the DFT code, 2 runs (1 to 14 atoms): 31 to 44 s each on 4 vCPUs (AMD EPYC).", "single points in four functionals, with PBE0's charges and bond orders, in the DFT code, 3 runs (1 to 14 atoms): 12 to 52 s each on 4 vCPUs (AMD EPYC).", "PBE0 single points without and with spin–orbit coupling, in the DFT code, 4 runs (1 to 15 atoms): 10 to 22 s each on 4 vCPUs (AMD EPYC).", "CCSD(T) in a triple-zeta basis, and MP2 in a quadruple-zeta one, in the DFT code, 3 runs (14 to 15 atoms): 26 to 93 s each on 16 vCPUs (AMD EPYC).", "CCSD(T) in a triple-zeta basis, and MP2 in a quadruple-zeta one, in the DFT code (1 atoms): 10 s on 4 vCPUs (AMD EPYC).", "search for the saddle point, with the learned potential OrbMol-v2 (15 atoms): 130 s on 4 vCPUs (AMD EPYC).", "PBE0-D3(BJ) saddle search and vibrations, in the DFT code (15 atoms): 125 s on 8 vCPUs (AMD EPYC)."]}